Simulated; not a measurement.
{"formula": "HfSi", "space_group": "Pnma", "property": "relaxed structure and ground state", "method": {"name": "BLYP", "program": "dft", "in_general": "The crystal is relaxed with density functional theory in a plane-wave PAW code, using BLYP, a GGA functional, with spin. DFT starts from a learned potential's guess (PET-MAD or PET-OMat) where that lies near the starting structure, and from the starting structure too where the guess goes far. A few collinear magnetic orders are tried wherever a moment survives, and the relaxation keeps the starting symmetry unless such an order lowers it. All this is at 0 K, for perfectly ordered crystals, without zero-point energy, spin–orbit coupling, a Hubbard U or long-range dispersion forces."}, "structure": {"cell": {"a": 7.016, "b": 3.83, "c": 5.307}, "sites": [["Hf", "4c", 0.1753, 0.25, 0.1266], ["Si", "4c", 0.0454, 0.25, 0.643]], "relaxed_in": "BLYP", "starting_structure": "a measured one from the Crystallography Open Database", "before_relaxation": {"space_group": "Pnma", "cell": {"a": 6.889, "b": 3.772, "c": 5.223}, "sites": [["Hf", "4c", 0.178, 0.25, 0.124], ["Si", "4c", 0.04, 0.25, 0.63]]}}, "values": {"volume_Å3_per_atom": 17.83, "density_g_per_cm3": 9.62, "formation_energy_eV_per_atom": -0.571, "band_gap_eV": 0.0, "magnetic_order": "none"}, "measured": ["Measured at an unlisted temperature: a = 6.889 Å, b = 3.772 Å and c = 5.223 Å (Russian Metallurgy, page 128, 1969; COD 1538648). The relaxed volume is 5.1% larger. In the measured cell, the relaxed fractional coordinates put every atom within 0.08 Å of its measured place."], "notes_on_the_results": {"notes": ["Relaxed HfSi: space group Pnma, 8 atoms in the primitive cell, 17.83 Å³ per atom, 9.62 g/cm³", "Neighbours: Hf has 7 Si at 2.72 to 2.96 Å and 6 Hf (2 at 3.39 and 4 at 3.44 Å). Si has 2 Si at 2.53 Å and 7 Hf at 2.72 to 2.96 Å.", "Formation energy: −0.571 eV per atom, from hcp Hf (space group P6_3/mmc) and Si (space group Fd-3m).", "Magnetism: no moments. No lower state came from starting with parallel spins.", "Band gap (BLYP): none, as the valence and conduction bands overlap, by at least 0.57 eV. The density of states at the Fermi level, averaged over about 0.1 eV, is 0.21 per eV per atom."]}, "run_times": {"this_calculation": ["BLYP single point, 5 runs (8 atoms): from 10 s (224 k-points, spin-polarised, light settings) to 28 s (630 k-points) on 4 vCPUs (Intel Xeon), summing to 78 s.", "BLYP relaxation (8 atoms, 280 k-points, 6 steps): 24 s on 4 vCPUs (Intel Xeon).", "BLYP single point with band energies, 3 runs (8 atoms, 320 k-points): from 14 s (bands at 50 k-points) to 48 s (bands at 10 k-points) on 4 vCPUs (Intel Xeon), summing to 86 s.", "BLYP single point with band energies (8 atoms, 320 k-points, bands at 853 k-points): 11 s on 16 vCPUs (AMD EPYC).", "Together these used 15 vCPU-minutes."]}}